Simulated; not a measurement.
{"formula": "Li3BN2", "space_group": "P4_2/mnm", "property": "effective masses", "method": {"name": "r²SCAN without spin–orbit coupling or phonons, as the bare bands' conductivity masses, averaged over each edge's carriers at 300 K", "program": "The DFT code and BoltzTraP2 26.3.1", "known_error": "In our tests against HSE06 with spin–orbit coupling, r²SCAN's mean masses were 8% off for the electrons of 12 semiconductors and 13% off for the holes of nine, which were mostly too light."}, "notes": ["A carrier's mass is the harmonic mean over directions.", "The distance to the next band is the least at one k-point, among the states within 0.1 eV of the edge.", "Values are capped at 50 mₑ. A heavier mass is only rough, and the interpolation's noise can make it far too light.", "Coordinates of k are in the reciprocal axes of the conventional cell.", "The remaining notes are on the crystal's structure and ground state.", "The gap in r²SCAN is typically 20 to 30% too narrow, by our tests."], "values": {"electron_mass_mₑ": 0.75, "electron_masses_by_direction_mₑ": {"in the ab plane": 0.86, "along c": 0.59}, "electron_density_of_states_mass_mₑ": 1.7, "effective_density_of_conduction_states_at_300_K_per_cm3": 5.8e+19, "conduction_bottom_at": "near k = (0.09, 0.09, 0)", "distance_to_the_next_conduction_band_eV": 0.0, "hole_mass_mₑ": 1.5, "hole_masses_by_direction_mₑ": {"in the ab plane": 0.99, "along c": "over 50"}, "hole_density_of_states_mass_mₑ": 5.4, "effective_density_of_valence_states_at_300_K_per_cm3": 3.1e+20, "valence_top_at": "A", "distance_to_the_next_valence_band_eV": 0.0}, "structure": {"cell": {"a": 4.631, "c": 5.183}, "sites": [["Li", "2a", 0, 0, 0], ["Li", "4d", 0, 0.5, 0.25], ["B", "2b", 0, 0, 0.5], ["N", "4f", 0.2956, 0.2956, 0]], "relaxed_in": "r²SCAN", "starting_structure": "a measured one from the Crystallography Open Database"}, "ground_state": {"method": "r²SCAN", "program": "dft", "energy_above_hull_meV_per_atom": 0, "magnetic_order": "none"}, "notes_on_the_results": {"notes": ["Holes, whose edge lies at A: 0.99 mₑ in the ab plane and 180 along c, with a harmonic mean of 1.49. Their density-of-states mass, with all bands and valleys, is 5.35 mₑ. Two bands meet at the edge."]}, "run_times": {"this_property": ["r²SCAN single point with band energies, 3 runs (12 atoms, 5×5×5 k-mesh): from 6 s (bands at 2 k-points) to 7 s (bands at 48 k-points) on 4 vCPUs (AMD EPYC), summing to 20 s.", "r²SCAN single point with band energies, 4 runs (12 atoms, 5×5×5 k-mesh): from 4 s (bands at 238 k-points) to 6 s (bands at 320 k-points) on 16 vCPUs (AMD EPYC), summing to 22 s.", "BoltzTraP2, band interpolation and Boltzmann transport (12 atoms, 7 bands, 532 irreducible k-points): 27 s on 4 vCPUs (AMD EPYC).", "Together these used 9.0 vCPU-minutes."]}}